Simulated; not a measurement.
{"formula": "CsCO2N5", "space_group": "C2/c", "property": "Seebeck coefficient against doping and temperature", "of": {"carriers": "holes"}, "method": {"name": "Boltzmann equation at a constant relaxation time, on HSE06's bands with spin–orbit coupling, as our own script fitted them to its levels and r²SCAN's", "program": "The DFT code and BoltzTraP2 26.3.1", "known_error": "In our only tests with gaps over 1 eV in r²SCAN, on three oxides and TiCoSb, whose gaps reach 2.2 eV, it fell short of all 14 measured coefficients, typically by a third."}, "notes": ["BoltzTraP2 interpolated the bands from 49 k-points that symmetry leaves distinct, and misses further points near the edges by about 3 meV.", "Each mass is that of one parabolic band with as many holes and the same conductivity or Seebeck coefficient.", "The values without an axis are for grains of all orientations side by side. In so low a symmetry the axes are the conductivity's principal ones, which are found anew at each doping and temperature.", "While one sign of carrier conducts, the coefficient depends on how the relaxation time changes with energy, and not on its length. The second set of values has scattering in proportion to the density of states, which in doped crystals missed measurements by more, nearly always falling short, and sometimes had the wrong sign.", "Doping only moves the Fermi level in the static crystal's bands, which is crude at 10²¹ per cm³. Phonon drag and polarons are left out, and whether the crystal can be so doped or so heated isn't calculated.", "The remaining notes are on the crystal's structure and ground state.", "The gap in r²SCAN is typically 20 to 30% too narrow, by our tests."], "caution": "Some of these results are doubtful; see the notes after them.", "values": {"net_doping_per_cm3": [1e+18, 1e+19, 1e+20, 1e+21], "seebeck_coefficient_microvolt_per_K": {"300 K": [745, 547, 348, 151], "600 K": [803, 604, 406, 208], "900 K": [835, 636, 438, 239]}, "seebeck_coefficient_with_scattering_by_density_of_states_microvolt_per_K": {"300 K": [714, 515, 318, 134], "600 K": [792, 594, 396, 200], "900 K": [828, 630, 432, 234]}, "seebeck_coefficient_by_axis_microvolt_per_K": {"best conducting": {"300 K": [738, 539, 340, 138], "600 K": [786, 587, 389, 230], "900 K": [851, 653, 454, 256]}, "second": {"300 K": [754, 556, 359, 169], "600 K": [823, 625, 426, 189], "900 K": [816, 618, 419, 220]}, "third": {"300 K": [745, 547, 348, 149], "600 K": [799, 601, 402, 203], "900 K": [834, 635, 437, 239]}}, "conductivity_over_relaxation_time_1e18_per_ohm_m_s": {"300 K": [0.0026, 0.026, 0.25, 2.1], "600 K": [0.0015, 0.015, 0.15, 1.3], "900 K": [0.0011, 0.011, 0.1, 0.98]}, "conductivity_over_relaxation_time_by_axis_1e18_per_ohm_m_s": {"best conducting": {"300 K": [0.0034, 0.034, 0.33, 2.7], "600 K": [0.0017, 0.017, 0.17, 1.6], "900 K": [0.0013, 0.013, 0.13, 1.2]}, "second": {"300 K": [0.0025, 0.025, 0.25, 2.1], "600 K": [0.0017, 0.017, 0.17, 1.5], "900 K": [0.0012, 0.011, 0.11, 1.0]}, "third": {"300 K": [0.0018, 0.018, 0.17, 1.4], "600 K": [0.00099, 0.0099, 0.098, 0.88], "900 K": [0.0007, 0.007, 0.07, 0.65]}}, "fermi_level_below_the_valence_band_top_eV": {"300 K": [-0.18, -0.12, -0.06, 0.0], "600 K": [-0.41, -0.29, -0.17, -0.05], "900 K": [-0.65, -0.47, -0.29, -0.11]}, "conductivity_mass_in_electron_masses": {"300 K": [11, 11, 11, 14], "600 K": [19, 19, 19, 21], "900 K": [27, 27, 27, 29]}, "seebeck_mass_in_electron_masses": {"300 K": [7.0, 7.0, 6.9, 6.2], "600 K": [5.5, 5.5, 5.5, 5.1], "900 K": [4.7, 4.7, 4.7, 4.5]}, "highest_power_factor_over_relaxation_time_1e10_W_per_m_K2_s": {"300 K": 5.1, "600 K": 5.7, "900 K": 5.6}, "doping_at_that_power_factor_per_cm3": {"300 K": 6e+20, "600 K": 1e+21, "900 K": 1e+21}, "seebeck_coefficient_at_that_power_factor_microvolt_per_K": {"300 K": 194, "600 K": 208, "900 K": 239}, "gap_of_these_bands_eV": 4.27}, "structure": {"cell": {"a": 16.128, "b": 4.892, "c": 14.894, "beta": 105.41}, "sites": [["Cs", "8f", 0.1164, 0.0553, 0.3916], ["C", "8f", 0.1352, 0.3239, 0.1341], ["O", "8f", 0.1946, 0.0403, 0.7231], ["O", "8f", 0.245, 0.072, 0.107], ["N", "8f", 0.0355, 0.4104, 0.6388], ["N", "8f", 0.0691, 0.3326, 0.57], ["N", "8f", 0.0767, 0.3715, 0.1807], ["N", "8f", 0.1326, 0.501, 0.0655], ["N", "8f", 0.1953, 0.1044, 0.1564]], "relaxed_in": "r²SCAN", "starting_structure": "a measured one from the Crystallography Open Database"}, "ground_state": {"method": "r²SCAN", "program": "dft", "energy_above_hull_meV_per_atom": 614, "magnetic_order": "none"}, "notes_on_the_results": {"notes": ["The holes are so heavy that they may hop rather than move in bands, which the calculation assumes.", "The bands are r²SCAN's, corrected by a fit to HSE06's own levels at 49 k-points. Near the edges the fit misses a point that is left out of it by about 22 meV, on average.", "The bands have a gap of 4.27 eV, against a gap of 3.16 eV in r²SCAN with spin–orbit coupling.", "Within 0.3 eV of their top, the valence bands have maxima at a point near k = (0.87, 0.11, 0.19) (one valley), at a point near k = (0, 0.38, 0.5) (2 valleys, 0.04 eV lower), at the zone-boundary point k = (0, 0, 0.5) (one valley, 0.07 eV lower), at the zone-boundary point k = (0.5, 0.5, 0) (one valley, 0.10 eV lower) and further off at other points. Here k is in the reciprocal axes of the conventional cell. Near the valence band's top the fit misses one of HSE06's own levels by 70 meV, so a valley there may be only the fit's, and the holes' masses and coefficients may be well off. Valleys with a barrier of under 15 meV between them count as one.", "The highest power factor is sought among the dopings of 10¹⁷ to 10²¹ per cm³ that give the coefficient the carriers' own sign, and leave the Fermi level within 0.5 eV of the gap. At 600 and 900 K it is still rising at one of those limits."]}, "run_times": {"this_property": ["r²SCAN+SOC single point with band energies, 4 runs (36 atoms, 25 k-points): from 26 s (bands at 6 k-points) to 73 s (bands at 32 k-points) on 16 vCPUs (Intel Xeon), summing to 3.2 min.", "Gaussian-process model of a hybrid's correction to the bands, 5 runs: 2 s each on 4 vCPUs (AMD EPYC), summing to 10 s.", "HSE06+SOC single point with band energies, 8 runs (36 atoms, 10 k-points, light settings): from 2.0 min (bands at 4 k-points) to 3.1 min (bands at 6 k-points) on 32 vCPUs (Intel Xeon), summing to 22 min.", "BoltzTraP2, band interpolation and Boltzmann transport (36 atoms, 28 bands, 49 irreducible k-points): 6 s on 4 vCPUs (AMD EPYC).", "BoltzTraP2, band interpolation and search for valleys (36 atoms, 28 bands, 49 irreducible k-points): 4 s on 4 vCPUs (AMD EPYC).", "Together these used 12 vCPU-hours."]}}